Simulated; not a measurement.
{"formula": "Tl2PuCl6", "space_group": "C2/m", "property": "band gap", "method": {"name": "HSE06, without phonons or spin–orbit coupling", "program": "dft", "known_error": "We have no test on such magnets, and in our tests on four magnetic dioxides of actinides HSE06 missed the measured gap by 0.3 eV on average."}, "notes": ["The least direct gap is taken within one spin.", "Spin–orbit coupling, which is left out, splits a partly filled f shell, and may change this gap markedly.", "Coordinates of k are in the reciprocal axes of the conventional cell.", "The remaining notes are on the crystal's structure and ground state.", "A partly filled 5f shell has several states in r²SCAN, and a calculation can end in one that is up to 0.1 eV per atom above the lowest, with another gap and another ranking of the magnetic orders.", "r²SCAN puts the filled 5f levels of plutonium too high and the empty ones too low, so the real gap may be much wider than r²SCAN's, as it was by 1.5 to 2 eV in our tests of three dioxides.", "r²SCAN+rVV10 can choose the wrong magnetic order, or give one to a crystal that really has none."], "caution": "The crystal's structure or ground state is in some doubt; see the notes after the results.", "values": {"band_gap_eV": 2.44, "gap_type": "indirect", "valence_top_at": "zone-boundary point k = (0.5, 0.5, −0.5)", "conduction_bottom_at": "zone-boundary point k = (0, 0, 0.5)", "least_direct_gap_eV": 2.55, "least_direct_gap_at": "zone-boundary point k = (0.5, 0.5, −0.5)", "band_gap_with_spin_orbit_eV": null}, "structure": {"cell": {"a": 12.259, "b": 7.047, "c": 7.402, "beta": 125.07}, "sites": [["Tl", "4i", 0.2353, 0, 0.7256], ["Pu", "2a", 0, 0, 0], ["Cl", "4i", 0.2539, 0, 0.1835], ["Cl", "8j", 0.0404, 0.2514, 0.2889]], "relaxed_in": "r²SCAN+rVV10", "starting_structure": "a calculated one, made by putting other elements into a structure from the Materials Project or the Crystallography Open Database and relaxing it with the learned potential PET-OMat"}, "ground_state": {"method": "r²SCAN+rVV10", "program": "dft", "energy_above_hull_meV_per_atom": 0, "band_gap_eV": 1.13, "band_gap_with_spin_orbit_eV": 1.14, "magnetic_order": "ferromagnetic", "kind_of_order_is_decided_in_this_method": false}, "notes_on_the_results": {"notes": ["Both edges belong to the majority spin.", "HSE06 with spin–orbit coupling isn't set up here for magnets. The change that the coupling makes in r²SCAN+rVV10 would leave a gap of 2.45 eV, but what it does to this partly filled shell there needn't hold in HSE06.", "The remaining notes are on the crystal's structure and ground state.", "The ground state's moments on plutonium are the spins alone, without the orbital moments that spin–orbit coupling brings. The real moments on plutonium, and their order, may be quite different, or they may vanish.", "The magnetic order is undecided, since the lowest states are too close to rank with confidence. The spins lie 7.0 Å or more apart and hardly couple, so they would be paramagnetic at all but the lowest temperatures.", "The gap depends on the order: in r²SCAN+rVV10 and on the same k-points, another state, with opposed spins and no net moment, has a gap that is 0.07 eV wider."]}, "run_times": {"this_property": ["HSE06 single point with band energies, 2 runs (9 atoms, 3×3×3 k-mesh, bands at 7 k-points, spin-polarised): 2.3 to 3.9 min each on 16 vCPUs.", "PBEsol+U single point, 2 runs (9 atoms, 2×2×2 k-mesh, spin-polarised): 7 to 8 s each on 4 vCPUs (Intel Xeon).", "PBEsol+U search for the lowest filling of the orbitals (9 atoms, 2×2×2 k-mesh, spin-polarised, light settings): 57 s on 4 vCPUs (Intel Xeon).", "Together these used 1.7 vCPU-hours."]}}